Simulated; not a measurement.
{"formula": "Ti5C4O", "space_group": "Immm", "property": "Bader charges", "method": {"name": "r²SCAN, with Bader's analysis of the density", "program": "our DFT code", "known_error": "In our tests on over 100 crystals, our DFT code's and VASP's mean charges of an element differed by 0.01 e in the median, and by about 0.3 e at most, in perchlorates, where our DFT code's match a calculation with all the electrons."}, "notes": ["Sites are numbered by element in the order of the structure's list, and are given only where an element's atoms differ by 0.05 e or more.", "A Bader charge is not an oxidation state: in a salt it's usually smaller, and in an alloy it also counts how the atoms share the space.", "Our own script averages the atoms' charges, and gives any maximum of the density on a bond between two like atoms of a non-metal or metalloid to those atoms.", "Electrons between the atoms, as in an electride, count as an atom's unless the density has a maximum there."], "values": {"mean_charges_e": {"Ti": 1.79, "C": -1.89, "O": -1.42}, "charges_of_unlike_sites_e": {"Ti1": 1.84, "Ti2": 1.76, "Ti3": 1.8}, "mean_basin_volumes_Å3": {"Ti": 7.9, "C": 12.5, "O": 11.0}}, "structure": {"cell": {"a": 3.054, "b": 4.308, "c": 15.296}, "sites": [["Ti", "2a", 0, 0, 0], ["Ti", "4i", 0, 0, 0.1993], ["Ti", "4i", 0, 0, 0.3927], ["C", "4j", 0.5, 0, 0.0981], ["C", "4j", 0.5, 0, 0.3019], ["O", "2d", 0.5, 0, 0.5]], "relaxed_in": "r²SCAN", "starting_structure": "a calculated one from the Alexandria database"}, "ground_state": {"method": "r²SCAN", "program": "our DFT code", "energy_above_hull_meV_per_atom": 9, "magnetic_order": "none"}, "run_times": {"this_property": ["Our DFT code, r²SCAN single point with Bader charges (10 atoms, 960 k-points): 23 s on 4 vCPUs (AMD EPYC)."]}}